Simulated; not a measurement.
{"molecule": "IrCp(CO)(SMe2)", "what": "The cross section and rate for the ionisation of carbonyl(cyclopentadienyl)(dimethyl sulfide)iridium by electrons, with its polarisability, in the gas", "formula": "C8H11IrOS", "ligands": {"Cp": "cyclopentadienyl", "CO": "carbonyl", "SMe2": "dimethyl sulfide"}, "about": "Each species is calculated as one molecule in vacuum, in its lowest form found. Molecules are chosen to fill series, and some have never been made.", "series": ["The ions of MCp(CO)(SMe2), in the gas", "The ions of IrCp(CO)L (L neutral), in the gas"], "method": {"structure": "The lowest form found of the neutral, a singlet, from starts that the learned potential OrbMol-v2 proposed. It was relaxed in ωB97X-D3(BJ), in PySCF.", "cross_section": "The binary-encounter-Bethe (BEB) model of Kim and Rudd (Phys. Rev. A 50, 3954), a formula with no fitted constant, on the binding and kinetic energies of Hartree–Fock orbitals from PySCF 2.15.1. Those are in def2-TZVP. The level with the largest share (97%) of the orbital that ωB97X-D3(BJ)'s ion lacks is moved to ωB97M-V's vertical ionisation energy, as is any that lies above that, and the others keep Hartree–Fock's energies, which are often too deep. The rates depend strongly on those levels, so they're rougher than the peak. It's the total over all the ions that a collision gives, but leaves out excitation followed by autoionisation. Orbitals of like energies are listed together. Atoms beyond Ne have that basis uncontracted, and SBKJC core potentials, after Huo and Kim (Chem. Phys. Lett. 319, 576). Ionisation from those cores is left out.", "on_G₀W₀'s_levels": "The same sum, on ωB97X-D3(BJ)'s orbitals in that basis, with their binding energies from PySCF's G₀W₀ (density-fitted, by analytic continuation), and with no level moved. Each estimates a band of the photoelectron spectrum, without spin–orbit coupling, though beyond about 20 eV a real band often breaks up into satellites. Levels that DFT puts deeper than 40 eV only keep DFT's energies, and are marked so. A level's make-up is Löwdin's, in the free atoms' orbitals.", "dipole_and_polarisability": "ωB97M-V without its VV10 term, in PySCF, with all electrons in x2c-TZVPPall and diffuse functions. The polarisability is the electronic part alone, from the dipole in small static fields."}, "checks_against_measurements": ["On 1 measured peak cross section of a transition metal's compound, BEB on Hartree–Fock's levels is off by 0.30 Å² (2.0%), but that is too few to judge. BEB on G₀W₀'s levels is off by 9.7%.", "The rates, and the cross sections away from the peak, aren't checked.", "On 23 measured first photoelectron bands of transition metals' compounds (mostly closed shells), G₀W₀ is off by a mean of 0.25 eV (2.6%) and at most 0.7 eV, which passes the limit of 5% that was set beforehand. Their deeper levels aren't checked.", "On 16 measured polarisabilities (of hydrides, halides, three metallocenes and OsO4), ωB97M-V is off by a mean of 0.31 Å³ (3.6%), which passes the limit of 6% that was set beforehand, as do its trends. It had no case like this one, so this counts as unchecked."], "vertical_ionisation_energy_eV": {"ωB97M-V": 6.57, "PBE0-D3(BJ)": 6.52, "r²SCAN-D4": 6.5, "B2GP-PLYP-D3(BJ)": 6.65}, "Hartree–Fock_orbitals_[binding_eV,kinetic_eV,electrons]": [[6.8, 39.3, 2, "moved to the ionisation energy"], [8.9, 49.6, 2], [9.4, 30.9, 2], [9.8, 54.2, 2], [10.0, 47.4, 2], [11.1, 42.4, 2], [11.8, 32.5, 2], [13.7, 31.4, 2], [14.1, 29.5, 2], [14.5, 36.4, 4], [14.6, 32.4, 2], [15.5, 31.2, 4], [15.5, 35.8, 2], [15.7, 47.5, 2], [16.2, 32.0, 2], [16.3, 40.3, 2], [16.9, 24.7, 2], [17.0, 33.9, 2], [17.7, 44.4, 2], [19.5, 27.7, 2], [20.3, 36.1, 4], [20.9, 60.4, 2], [22.8, 26.0, 2], [26.2, 34.1, 2], [26.4, 41.2, 4], [29.8, 21.7, 2], [32.2, 37.8, 2], [39.1, 76.2, 2], [65.7, 59.9, 6], [113.1, 45.6, 2], [306.4, 436.0, 16], [560.2, 794.4, 2]], "BEB_cross_section_Å²": {"8 eV": 0.45, "10 eV": 1.31, "12 eV": 2.9, "15 eV": 5.56, "20 eV": 11.3, "30 eV": 20.0, "50 eV": 27.4, "70 eV": 29.0, "100 eV": 28.3, "200 eV": 22.5, "500 eV": 13.3, "1000 eV": 8.07}, "its_peak": {"eV": 74, "Å²": 29.0}, "BEB_rate_coefficient_for_Maxwellian_electrons_m³_per_s": {"kT = 2 eV": {"value": 1.8e-15, "with_the_methods'_highest_and_lowest_ionisation_energies": [1.7e-15, 1.8e-15]}, "kT = 3 eV": {"value": 9.4e-15, "with_the_methods'_highest_and_lowest_ionisation_energies": [9.2e-15, 9.6e-15]}, "kT = 5 eV": {"value": 4.7e-14, "with_the_methods'_highest_and_lowest_ionisation_energies": [4.6e-14, 4.7e-14]}, "kT = 10 eV": {"value": 2.1e-13, "with_the_methods'_highest_and_lowest_ionisation_energies": [2.1e-13, 2.1e-13]}}, "on_G₀W₀'s_levels": {"G₀W₀_levels_[binding_eV,kinetic_eV,electrons,make-up]": [[6.5, 43.5, 2, "53% C 2p, 32% Ir 5d"], [7.4, 49.1, 2, "76% Ir 5d"], [8.1, 53.5, 2, "83% Ir 5d"], [8.6, 41.0, 2, "35% Ir 5d, 31% S 3p"], [9.1, 40.7, 2, "48% C 2p, 28% Ir 5d"], [10.0, 42.1, 2, "55% C 2p, 37% Ir 5d"], [10.8, 32.9, 2, "35% S 3p, 29% C 2p"], [12.5, 32.0, 2, "40% C 2p, 29% S 3p"], [13.2, 30.4, 2, "56% C 2p, 23% H 1s"], [13.2, 36.8, 6, "73% C 2p"], [13.9, 35.3, 2, "58% C 2p"], [14.0, 39.5, 2, "56% C 2p, 20% H 1s"], [14.1, 44.6, 2, "44% C 2p, 40% O 2p"], [14.3, 33.5, 2, "58% C 2p, 28% H 1s"], [14.5, 39.8, 2, "45% C 2p, 32% O 2p"], [15.0, 26.6, 2, "52% C 2p, 23% H 1s"], [15.1, 49.1, 2, "31% C 2p, 31% O 2p"], [15.6, 25.3, 2, "53% C 2p, 25% H 1s"], [15.8, 31.6, 2, "44% C 2p"], [17.5, 31.8, 2, "48% C 2p, 25% H 1s"], [17.9, 40.7, 2, "41% C 2p, 26% C 2s"], [17.9, 49.5, 2, "29% C 2s, 25% C 2p"], [18.0, 36.5, 2, "48% C 2p, 25% C 2s"], [20.2, 27.2, 2, "27% S 3s, 24% H 1s"], [22.5, 42.0, 4, "55% C 2s, 29% C 2p"], [23.1, 35.0, 2, "53% C 2s, 34% H 1s"], [25.5, 21.3, 2, "39% S 3s, 30% C 2s"], [27.0, 38.2, 2, "61% C 2s, 25% C 2p"], [32.7, 77.3, 2, "58% O 2s"], [58.6, 60.6, 4, "98% Ir 5p", "DFT's"], [59.5, 60.0, 2, "97% Ir 5p", "DFT's"], [102.0, 46.7, 2, "96% Ir 5s", "DFT's"], [280.4, 435.5, 16, "99% C 1s", "DFT's"], [523.6, 793.7, 2, "100% O 1s", "DFT's"]], "BEB_cross_section_Å²": {"8 eV": 0.58, "10 eV": 2.22, "12 eV": 4.33, "15 eV": 7.99, "20 eV": 15.2, "30 eV": 25.3, "50 eV": 33.0, "70 eV": 34.4, "100 eV": 33.1, "200 eV": 26.0, "500 eV": 15.2, "1000 eV": 9.19}, "its_peak": {"eV": 70, "Å²": 34.4}, "BEB_rate_coefficient_for_Maxwellian_electrons_m³_per_s": {"kT = 2 eV": 2.6e-15, "kT = 3 eV": 1.4e-14, "kT = 5 eV": 6.4e-14, "kT = 10 eV": 2.7e-13}, "agreement": "Its first level, at 6.49 eV, is 2% below ωB97M-V's vertical ionisation energy without its spin–orbit shift. Its peak is 18% above that on Hartree–Fock's levels, and its rate at kT = 3 eV is 44% above theirs."}, "in_ωB97M-V": {"dipole_moment_D": 2.85, "mean_polarisability_Å³": 22.8}, "atoms_in_ωB97X-D3(BJ)_Å": "Ir 0.000 0.000 0.000; C -1.754 0.632 1.330; C -1.784 1.432 0.129; C -0.596 2.201 0.073; C 0.208 1.824 1.208; C -0.548 0.905 2.022; H -2.541 -0.046 1.658; H -2.598 1.456 -0.595; H -0.327 2.924 -0.695; H 1.175 2.253 1.470; H -0.238 0.483 2.976; C 1.678 -0.567 -0.431; O 2.725 -0.972 -0.734; C -0.209 -3.301 -0.527; S -0.895 -1.749 -1.121; C -0.271 -1.813 -2.805; H -0.499 -3.394 0.527; H -0.625 -4.137 -1.108; H 0.887 -3.286 -0.601; H -0.686 -2.691 -3.321; H -0.602 -0.893 -3.302; H 0.827 -1.848 -2.804", "run_times": ["ωB97X-D3(BJ) relaxations of a neutral species, with its vibrations, and its single points in four functionals and with spin–orbit coupling, and its ions at that structure, its Hartree–Fock orbitals and its dipole in small fields, in PySCF (22 atoms): 1,469 s on 16 vCPUs (AMD EPYC).", "ωB97X-D3(BJ) single points of a neutral and its cation, with the neutral's Hartree–Fock orbitals and G0W0 levels, in PySCF (22 atoms): 389 s on 16 vCPUs (AMD EPYC)."]}